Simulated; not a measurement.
{"material": "an amorphous solid of 11.0% Si, 89.0% Te by atoms", "nominal_atomic_percent": {"Si": 11.0, "Te": 89.0}, "how_its_cells_were_made": "A learned potential (a NEP) cooled 6 melts of about 100 atoms (starting temperature 1200 K) at 0.7 K/ps, under 0.3 GPa, and another, PET-MAD, annealed them. VASP, in r²SCAN+rVV10 without spin, then relaxed each glass's atoms and volume at 0 K. The melts were cooled under a load, which was chosen to bring six trial glasses near their measured densities. So fast a quench leaves more disorder than a real glass has, and the composition may really crystallise or unmix.", "cell": "Number 4 of 6. One cell's values scatter about the glass's.", "atoms_in_the_cell": {"Si": 11, "Te": 89}, "structure": {"method": "A learned potential's quench, last relaxed in r²SCAN+rVV10 by our DFT code.", "cubic_cell_side_angstrom": 15.294, "positions_angstrom": {"Si": [[0.62, 6.95, 12.68], [0.3, 4.02, 14.14], [9.92, 9.4, 14.79], [7.01, 13.7, 10.78], [4.7, 10.74, 10.93], [10.69, 0.33, 13.7], [15.18, 5.21, 2.3], [10.2, 3.76, 4.27], [6.92, 8.94, 1.81], [12.77, 9.36, 13.12], [6.26, 10.53, 0.22]], "Te": [[1.29, 1.9, 13.16], [12.26, 0.54, 8.15], [9.35, 9.22, 7.02], [2.92, 13.32, 0.4], [15.14, 3.47, 8.54], [12.48, 6.5, 9.32], [12.07, 2.08, 4.7], [3.79, 15.28, 10.98], [6.55, 0.94, 11.15], [12.41, 3.62, 9.3], [8.9, 12.4, 1.93], [6.25, 12.85, 1.19], [0.04, 9.69, 7.69], [5.19, 1.14, 6.64], [12.3, 9.52, 6.94], [1.87, 3.33, 4.56], [5.51, 7.01, 1.02], [8.01, 3.62, 1.25], [4.74, 8.53, 12.24], [1.14, 13.53, 11.35], [12.24, 6.73, 3.98], [6.51, 9.61, 4.29], [14.21, 1.17, 11.86], [5.21, 1.1, 2.29], [14.24, 3.35, 0.88], [15.17, 6.6, 8.59], [15.21, 0.53, 8.39], [12.4, 13.11, 8.66], [6.44, 5.14, 2.99], [14.41, 4.94, 4.71], [8.02, 5.31, 14.19], [1.93, 7.42, 10.54], [5.89, 14.7, 4.43], [15.27, 9.3, 13.43], [0.96, 8.95, 1.9], [3.21, 4.4, 10.29], [10.55, 5.1, 2.17], [5.4, 4.53, 12.01], [14.42, 14.86, 2.27], [2.11, 5.81, 14.4], [2.28, 11.21, 10.16], [8.9, 11.4, 4.53], [9.2, 3.32, 8.0], [14.2, 7.26, 1.18], [3.55, 6.83, 6.98], [8.35, 7.32, 5.23], [9.6, 12.75, 8.14], [2.6, 0.58, 1.63], [0.48, 12.14, 6.33], [10.46, 15.11, 4.64], [5.41, 12.65, 12.46], [11.29, 7.46, 13.84], [9.41, 8.51, 1.78], [7.96, 2.69, 4.29], [10.94, 1.58, 0.59], [8.93, 7.05, 10.88], [4.47, 2.95, 14.12], [14.12, 5.2, 12.42], [11.66, 14.43, 1.84], [6.46, 3.51, 8.24], [12.47, 11.94, 5.55], [2.62, 10.28, 4.91], [3.96, 7.77, 4.39], [12.54, 9.77, 10.63], [6.31, 10.26, 9.0], [10.04, 1.88, 11.81], [3.92, 10.07, 14.67], [3.19, 1.86, 9.01], [4.15, 4.2, 6.23], [0.31, 8.81, 4.7], [12.46, 11.14, 2.86], [14.99, 12.05, 2.05], [2.4, 4.96, 2.36], [6.5, 0.9, 13.99], [12.8, 14.37, 13.01], [11.74, 11.19, 14.53], [6.37, 13.16, 8.39], [9.33, 0.3, 7.44], [0.73, 12.98, 14.12], [15.2, 0.21, 5.6], [9.78, 9.76, 10.73], [9.49, 13.32, 11.1], [6.38, 7.27, 9.74], [10.58, 5.53, 6.1], [7.86, 10.16, 13.57], [10.4, 4.16, 13.29], [2.8, 13.19, 7.6], [8.89, 13.9, 13.94], [2.72, 14.86, 5.27]]}}, "density": {"method": "The volume that VASP's r²SCAN+rVV10 gave after the learned potential's quench.", "known_error": "It was about 4% under the measured density in 32 chalcogenide glasses and films.", "g_per_cm3": 5.42}, "thermal_conductivity": {"method": "Calculated by the harmonic theory of Allen and Feldman, in r²SCAN+rVV10 without spin, by our plane-wave PAW DFT code. That relaxed the cell's atoms again at its volume, to 0.003 eV/Å, and found its force constants by perturbation theory, at 300 eV and Γ. They were interpolated to 4×4×4 wavevectors, with the long-ranged forces of the Born charges. A mode's diffusivity sums its couplings to the others by the heat flux, and we gave that sum's delta function a Gaussian's standard deviation of 0.27 meV, which is four spacings of the lower half of the modes. The modes have Bose–Einstein statistics, and the structure is frozen at every temperature. Anharmonicity, the long free paths of sound waves, any electrons' heat and a film's interfaces are left out.", "known_error": "It usually reads low, and it failed its check on changes. For about 35 chalcogenide glasses and films at room temperature, it gave a median of about 0.75 of the measured value, and 0.6 to 1.15 for eight in ten. Most bulk selenides read about 0.7, as did Ge₂Sb₂Te₅, the best-measured film, while one laboratory's films and two Te-rich glasses mostly read high. It followed the changes among bulk Ge–Ga–Se glasses, but among like tellurides it did worse than assuming none. Other temperatures are unchecked, and many such glasses soften or crystallise below 600 K.", "at_300_k_w_per_m_k": 0.127, "along_x_y_and_z_at_300_k_w_per_m_k": [0.131, 0.135, 0.115], "by_temperature_w_per_m_k": {"100 K": 0.12, "150 K": 0.124, "200 K": 0.126, "250 K": 0.127, "300 K": 0.127, "400 K": 0.128, "500 K": 0.128, "600 K": 0.128}}, "dielectric_response": {"method": "Perturbation theory in r²SCAN+rVV10 by our DFT code, on one shifted k-point, with the ions' part from the harmonic modes at Γ. One soft mode can dominate that part in a cell.", "known_error": "These weren't checked against measurements, and defect levels in a quenched cell's gap can inflate them. In 99 chalcogenide cells the electronic constant was a median 6% above that of a method in VASP, and the static one 9%. In this cell, the program warned that the k-points may be too few for this response.", "electronic_dielectric_constant": 18.5, "static_dielectric_constant": 37.6, "mean_born_charges_e": {"Si": 2.0, "Te": -0.25}}, "run_times": ["r²SCAN+rVV10 relaxation, perturbation theory with a field and Allen–Feldman sums in our DFT code (100 atoms): 4,157 s on 16 vCPUs (AMD EPYC)."]}